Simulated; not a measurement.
{"formula": "Cs2In3", "space_group": "I4/mmm", "property": "electric field gradients and quadrupole couplings", "method": {"name": "r²SCAN", "program": "dft", "known_error": "These runs use's own PAW data, which differ from the ground state's."}, "notes": ["The gradients are for atoms at rest. Vzz is the tensor's principal value of largest size. A coupling is the size of eQVzz/h, for the isotope's tabulated quadrupole moment Q (Stone, IAEA, INDC(NDS)-0833, 2021). A site's number counts its element's sites in the structure's order.", "Spin–orbit coupling is left out, which can move the gradients at and beside In. In our tests it moved some heavy elements' by next to nothing, and Bi's in Bi₂Se₃ by over half."], "caution": "Some of these results are doubtful; see the notes after them.", "values": {"sites": {"Cs1": {"Vzz_1e21_V_per_m2": -2.29, "asymmetry": 0.0, "isotope": "133Cs", "quadrupole_coupling_size_MHz": 0.19, "highest_NQR_line_MHz": 0.041}, "Cs2": {"Vzz_1e21_V_per_m2": 2.87, "asymmetry": 0.0, "isotope": "133Cs", "quadrupole_coupling_size_MHz": 0.238, "highest_NQR_line_MHz": 0.051}, "In1": {"Vzz_1e21_V_per_m2": -11.4, "asymmetry": 0.0, "Vzz_axis": "along c", "isotope": "115In", "quadrupole_coupling_size_MHz": 213, "highest_NQR_line_MHz": 35.6}, "In2": {"Vzz_1e21_V_per_m2": -3.48, "asymmetry": 0.22, "Vzz_axis": "at right angles to c (towards a neighbouring In)", "isotope": "115In", "quadrupole_coupling_size_MHz": 64.9, "highest_NQR_line_MHz": 10.8}}}, "structure": {"cell": {"a": 6.97, "c": 16.777}, "sites": [["Cs", "4d", 0, 0.5, 0.25], ["Cs", "4e", 0, 0, 0.3881], ["In", "4e", 0, 0, 0.1392], ["In", "8i", 0.2949, 0, 0]], "relaxed_in": "r²SCAN", "starting_structure": "a calculated one from the Materials Project"}, "ground_state": {"method": "r²SCAN", "program": "dft", "energy_above_hull_meV_per_atom": 0, "magnetic_order": "none"}, "notes_on_the_results": {"notes": ["By Löwdin's projections in the DFT code, In1's p orbital along the axis of Vzz holds 0.78 electrons, and the two across it 0.61 each on average; In2's p orbital along the axis of Vzz holds 0.72 electrons, and the two across it 0.70 each on average. These counts move charge from anions to cations, so they compare only between sites with like neighbours, and to about 0.03 electron. In our tests an imbalance of under 0.2 electron followed the gradient poorly.", "At Cs1 and Cs2, a coarser mesh of k-points may change the gradient by up to a quarter, or by 0.04 × 10²¹ V/m² where it is small.", "The remaining notes are on the crystal's structure and ground state.", "The crystal's relaxation began in space group I-4m2 with 10 atoms in the primitive cell, and ended within 0.03 Å of the higher symmetry of space group I4/mmm.", "The ground state's bands, in r²SCAN, touch or overlap only slightly, and that functional can close a real gap."]}, "run_times": {"this_property": ["r²SCAN single point with electric field gradients (10 atoms, 972 k-points): 97 s on 4 vCPUs (Intel Xeon).", "r²SCAN single point with electric field gradients on a coarser k-mesh as a check (10 atoms, 512 k-points): 34 s on 4 vCPUs (Intel Xeon).", "r²SCAN single point (10 atoms, 147 k-points): 19 s on 4 vCPUs (AMD EPYC).", "Together these used 10 vCPU-minutes."]}}